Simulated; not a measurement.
{"formula": "HgCd4O5", "space_group": "C2/m", "property": "Bader charges", "method": {"name": "r²SCAN, with Bader's analysis of the density", "program": "our DFT code", "known_error": "In our tests on over 100 crystals, our DFT code's and VASP's mean charges of an element differed by 0.01 e in the median, and by about 0.3 e at most, in perchlorates, where our DFT code's match a calculation with all the electrons."}, "notes": ["Sites are numbered by element in the order of the structure's list, and are given only where an element's atoms differ by 0.05 e or more.", "A Bader charge is not an oxidation state: in a salt it's usually smaller, and in an alloy it also counts how the atoms share the space.", "Our own script averages the atoms' charges, and gives any maximum of the density on a bond between two like atoms of a non-metal or metalloid to those atoms.", "Electrons between the atoms, as in an electride, count as an atom's unless the density has a maximum there.", "The values leave out spin–orbit coupling."], "caution": "The crystal's structure or ground state is in some doubt; see the notes after the results.", "values": {"mean_charges_e": {"Hg": 0.96, "Cd": 1.26, "O": -1.2}, "charges_of_unlike_sites_e": {"O1": -1.25, "O2": -1.2, "O3": -1.17}, "mean_basin_volumes_Å3": {"Hg": 17.2, "Cd": 13.9, "O": 12.0}}, "structure": {"cell": {"a": 11.124, "b": 3.349, "c": 8.218, "beta": 119.73}, "sites": [["Hg", "2a", 0, 0, 0], ["Cd", "4i", 0.2022, 0, 0.7983], ["Cd", "4i", 0.4023, 0, 0.6011], ["O", "2c", 0, 0, 0.5], ["O", "4i", 0.2018, 0, 0.3059], ["O", "4i", 0.3947, 0, 0.1059]], "relaxed_in": "r²SCAN", "starting_structure": "a calculated one from the Alexandria database"}, "ground_state": {"method": "r²SCAN", "program": "our DFT code", "energy_above_hull_meV_per_atom": 47, "magnetic_order": "none"}, "notes_on_the_results": {"notes": ["The remaining notes are on the crystal's structure and ground state.", "The ground state's bands, in r²SCAN, touch or overlap only slightly, and that functional can close a real gap.", "Spin–orbit coupling takes the ground state's density of states at the Fermi level from 0.05 to 0.03 per eV per atom."]}, "run_times": {"this_property": ["Our DFT code, r²SCAN single point with Bader charges (10 atoms, 735 k-points): 10 s on 16 vCPUs (AMD EPYC)."]}}